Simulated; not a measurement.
{"formula": "YCo2RhB2", "space_group": "Cmmm", "property": "magnetic moments under pressure", "method": {"name": "r²SCAN, from cells of slightly less and more volume with the shape and atoms relaxed, at 0 K", "program": "dft", "known_error": "In our tests of r²SCAN on three strongly magnetic metals, the net moment's fall with pressure was within 12% of the measured one in two of them, but three times too small in YFe₂, and in 29 crystals whose d ln m/d ln V was 1 or more, another meta-GGA found no magnetic order in half, and typically differed by a factor of two in the rest."}, "notes": ["The remaining notes are on the crystal's structure and ground state.", "r²SCAN puts the magnetic metals Cr, Fe and Co too low in energy beside many of their compounds, so one that has been made can seem unstable, most of all where that element is among its competing phases.", "r²SCAN can give a metal moments that are too large, or that the real one lacks, and can choose the wrong order."], "values": {"log_moment_slope_with_log_volume": 2.85, "hydrostatic_bulk_modulus_GPa": 209}, "structure": {"cell": {"a": 5.08, "b": 9.074, "c": 3.004}, "sites": [["Y", "2a", 0, 0, 0], ["Co", "4f", 0.25, 0.25, 0.5], ["Rh", "2c", 0.5, 0, 0.5], ["B", "4i", 0, 0.3207, 0]], "relaxed_in": "r²SCAN", "starting_structure": "a calculated one, made by putting other elements into a structure from the Materials Project or the Crystallography Open Database and relaxing it with the learned potential PET-OMat"}, "ground_state": {"method": "r²SCAN", "program": "dft", "energy_above_hull_meV_per_atom": 31, "magnetic_order": "antiferromagnetic"}, "notes_on_the_results": {"notes": ["With 2% less and more volume (steps of 0.02 in ln V), and the shape and atoms relaxed, in the same magnetic order, the pressure changes by +4.38 and −3.99 GPa, which is a bulk modulus of 209 GPa. Each 1% of volume changes a by 0.33%, b by 0.32% and c by 0.36%.", "The integral of the spin density's size, which is 0.28 μB per atom, changes by −5.53% when squeezed and by +5.87% when stretched, so d ln m/d ln V is 2.85."]}, "run_times": {"this_property": ["r²SCAN relaxation in a fixed cell, 6 runs (12 atoms, 616 k-points, spin-polarised): from 15 s (1 step) to 64 s (3 steps) on 16 vCPUs, summing to 3.1 min."]}}